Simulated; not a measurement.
{"formula": "La3Ga5HfO14", "space_group": "P321", "property": "Seebeck coefficient against doping and temperature", "of": {"carriers": "electrons"}, "method": {"name": "Boltzmann equation at a constant relaxation time, on r²SCAN's bands with spin–orbit coupling", "program": "The DFT code and BoltzTraP2 26.3.1", "known_error": "In our only tests with gaps over 1 eV in r²SCAN, on three oxides and TiCoSb, whose gaps reach 2.2 eV, it fell short of all 14 measured coefficients, typically by a third."}, "notes": ["BoltzTraP2 interpolated the bands from 81 k-points that symmetry leaves distinct, and misses further points near the edges by about 3 meV.", "Each mass is that of one parabolic band with as many electrons and the same conductivity or Seebeck coefficient.", "The values without an axis are for grains of all orientations side by side.", "While one sign of carrier conducts, the coefficient depends on how the relaxation time changes with energy, and not on its length. The second set of values has scattering in proportion to the density of states, which in doped crystals missed measurements by more, nearly always falling short, and sometimes had the wrong sign.", "The highest power factor is sought among the dopings of 10¹⁷ to 10²¹ per cm³ that give the coefficient the carriers' own sign, and leave the Fermi level within 0.5 eV of the gap.", "Doping only moves the Fermi level in the static crystal's bands, which is crude at 10²¹ per cm³. Phonon drag and polarons are left out, and whether the crystal can be so doped or so heated isn't calculated.", "The remaining notes are on the crystal's structure and ground state.", "The gap in r²SCAN is typically 20 to 30% too narrow, by our tests."], "caution": "Some of these results are doubtful; see the notes after them.", "values": {"net_doping_per_cm3": [1e+18, 1e+19, 1e+20, 1e+21], "seebeck_coefficient_microvolt_per_K": {"300 K": [-388, -198, -61, null], "600 K": [-478, -283, -114, null], "900 K": [-532, -335, -154, null]}, "seebeck_coefficient_with_scattering_by_density_of_states_microvolt_per_K": {"300 K": [-337, -155, -36, null], "600 K": [-427, -234, -74, null], "900 K": [-478, -282, -106, null]}, "seebeck_coefficient_by_axis_microvolt_per_K": {"a": {"300 K": [-387, -198, -61, null], "600 K": [-478, -283, -113, null], "900 K": [-531, -334, -152, null]}, "c": {"300 K": [-388, -199, -62, null], "600 K": [-479, -284, -115, null], "900 K": [-533, -337, -156, null]}}, "conductivity_over_relaxation_time_1e18_per_ohm_m_s": {"300 K": [0.063, 0.62, 5.8, null], "600 K": [0.06, 0.6, 5.6, null], "900 K": [0.057, 0.57, 5.3, null]}, "conductivity_over_relaxation_time_by_axis_1e18_per_ohm_m_s": {"a": {"300 K": [0.058, 0.57, 5.3, null], "600 K": [0.055, 0.55, 5.2, null], "900 K": [0.052, 0.52, 4.9, null]}, "c": {"300 K": [0.072, 0.72, 6.7, null], "600 K": [0.069, 0.69, 6.5, null], "900 K": [0.066, 0.66, 6.2, null]}}, "fermi_level_above_the_conduction_band_bottom_eV": {"300 K": [-0.05, 0.02, 0.17, null], "600 K": [-0.16, -0.03, 0.15, null], "900 K": [-0.29, -0.1, 0.13, null]}, "conductivity_mass_in_electron_masses": {"300 K": [0.45, 0.45, 0.49, null], "600 K": [0.47, 0.47, 0.5, null], "900 K": [0.5, 0.5, 0.53, null]}, "seebeck_mass_in_electron_masses": {"300 K": [0.44, 0.44, 0.45, null], "600 K": [0.44, 0.45, 0.45, null], "900 K": [0.45, 0.45, 0.45, null]}, "highest_power_factor_over_relaxation_time_1e10_W_per_m_K2_s": {"300 K": 2.7, "600 K": 7.4, "900 K": 13}, "doping_at_that_power_factor_per_cm3": {"300 K": 3e+19, "600 K": 7e+19, "900 K": 1e+20}, "seebeck_coefficient_at_that_power_factor_microvolt_per_K": {"300 K": -130, "600 K": -135, "900 K": -146}, "gap_of_these_bands_eV": 4.5}, "structure": {"cell": {"a": 8.297, "c": 5.16}, "sites": [["La", "3e", 0.4264, 0, 0], ["Ga", "2d", "1/3", "2/3", 0.469], ["Ga", "3f", 0.7536, 0, 0.5], ["Hf", "1a", 0, 0, 0], ["O", "2d", "1/3", "2/3", 0.8185], ["O", "6g", 0.0829, 0.2281, 0.7568], ["O", "6g", 0.1469, 0.6879, 0.3034]], "relaxed_in": "r²SCAN", "starting_structure": "a calculated one from the Materials Project"}, "ground_state": {"method": "r²SCAN", "program": "dft", "energy_above_hull_meV_per_atom": 2, "magnetic_order": "none"}, "notes_on_the_results": {"notes": ["The bands have a gap of 4.50 eV, against a gap of 4.52 eV without spin–orbit coupling. r²SCAN puts empty f bands too low and filled ones too high, so these results would be unreliable if the narrow f bands of La lay near a band edge, which this calculation doesn't tell.", "Within 0.3 eV of their bottom, the conduction bands have minima at Γ (one valley).", "A null Seebeck coefficient at one doping is where the Fermi level would lie over 0.5 eV beyond the gap, which wasn't calculated."]}, "run_times": {"this_property": ["r²SCAN+SOC single point with band energies, 3 runs (23 atoms, 36 k-points): from 18 s (bands at 19 k-points) to 1.8 min (bands at 72 k-points) on 16 vCPUs, summing to 2.5 min.", "BoltzTraP2, band interpolation and Boltzmann transport (23 atoms, 54 bands, 81 irreducible k-points): 15 s on 4 vCPUs (Intel Xeon).", "BoltzTraP2, band interpolation and search for valleys (23 atoms, 54 bands, 81 irreducible k-points): 4 s on 4 vCPUs (Intel Xeon).", "Together these used 42 vCPU-minutes."]}}